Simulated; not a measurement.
{"formula": "Na2SO4", "space_group": "Fddd", "property": "the electronic and static permittivities, Born charges and optical vibrations at Γ", "method": {"name": "the dielectric response, starting from the crystal as relaxed in r²SCAN+D4", "program": "our DFT code", "run_in": "r²SCAN+D4", "as_run": ["Our DFT code calculated the response to a field by perturbation theory in r²SCAN, and the vibrations at Γ from displacements in r²SCAN+D4, for the relaxed crystal."], "by_quantity": ["birefringence: r²SCAN, of the electrons alone, at long wavelengths; in size", "electronic permittivity: r²SCAN", "refractive index: r²SCAN, of the electrons alone, at long wavelengths"], "in_general": "Perturbation theory gives the electronic permittivity and, except in most magnets, the Born charges. Where it can't take the ground state's functional, another stands in. Harmonic vibrations give the ions' part. Against measurements, r²SCAN's electronic permittivity was typically 5% off (HSE06's 2%), at worst 31% high or 66% low, and the top frequency 3%. Across 120 crystals, r²SCAN's static permittivity was typically 4% off below 20, and 21% above. Our DFT code gives the electrons' response and force constants. A repeat uses VASP. Our own scripts take slopes where runs give only forces or Berry phases, impose symmetry and sum rules, find the modes, and apply Gonze and Lee's formulas."}, "notes": ["Our DFT code calculated the response to a field by perturbation theory in r²SCAN, and the vibrations at Γ from displacements in r²SCAN+D4, for the relaxed crystal."], "values": {"electronic_permittivity": "2.2 (in r²SCAN)", "static_permittivity": 5.2, "refractive_index": "1.483 (in r²SCAN)", "birefringence": "0.015 (in r²SCAN)", "lowest_optical_vibration_at_Γ_in_cm⁻¹": 86, "highest_vibration_at_Γ_without_the_longitudinal_shift_in_cm⁻¹": 1153, "highest_vibration_at_Γ_with_the_longitudinal_shift_in_cm⁻¹": 1205}, "structure": {"origin_choice": 2, "cell": {"a": 5.832, "b": 9.674, "c": 12.228}, "sites": [["Na", "16f", 0.125, 0.4405, 0.125], ["S", "8a", 0.125, 0.125, 0.125], ["O", "32h", 0.0218, 0.2845, 0.4435]], "relaxed_in": "r²SCAN+D4", "starting_structure": "a measured one from the Crystallography Open Database"}, "notes_on_the_results": {"notes": ["Electronic permittivity ε∞, with the ions held: 2.18 along a, 2.22 along b and 2.20 along c, with a mean of 2.20. Well below the gap and above the vibrations, the mean gives a refractive index of 1.483, and the birefringence is 0.015.", "Born charges in e, as means over directions: Na +1.10, S +3.19, O −1.35 (principal values −2.07, −1.03 and −0.94).", "Static permittivity, with the ions free and the cell held: 5.25 along a, 6.31 along b and 3.98 along c, with a mean of 5.18. Of the 2.98 that the ions add to the mean, 0.82 comes from the vibration at 189 cm⁻¹ (kinetic energy 65% Na and 26% O), 0.62 from that at 147 cm⁻¹ (68% O and 29% Na) and 0.59 from that at 193 cm⁻¹ (56% O and 39% Na). The polar vibrations' mean frequency, weighted by what each adds and taken over inverse squares, is 198 cm⁻¹.", "Optical vibrations at Γ, without the longitudinal shift, run from 86 to 1153 cm⁻¹, and number 39. The lowest one's kinetic energy is 46% Na, 40% O and 14% S, and the highest one's 55% O and 45% S. With the field that a long polar wave brings, the highest frequency in any direction is 1205 cm⁻¹."]}, "run_times": {"this_calculation": ["Our DFT code, r²SCAN+D4 finite-difference Γ-point phonons with their ground state (14 atoms, 63 k-points): 3.4 min on 16 vCPUs (Intel Xeon).", "Our DFT code, r²SCAN DFPT permittivity and Born charges with their ground state (14 atoms, 63 k-points): 29 s on 16 vCPUs (AMD EPYC).", "Together these used 62 vCPU-minutes."]}}